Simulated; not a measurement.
{"subject": "3C-SiC with O on 3.12% of the C sites (1.5×10²¹ cm⁻³)", "series": ["Dopants on 3.12% of the C sites of 3C-SiC (1.5×10²¹ cm⁻³)", "O on C in 3C-SiC"], "host": {"name": "3C-SiC", "space_group": "F-43m", "conventional_vectors_ang": {"a": [4.357, 0.0, 0.0], "b": [0.0, 0.0, 4.357], "c": [0.0, -4.357, 0.0]}, "about": "Its lattice was relaxed beforehand in our DFT code, with r²SCAN.", "conduction_edge_at": "X", "valence_edge_at": "Γ"}, "cell": {"about": "One neutral dopant in a periodic cell with the undoped lattice, so the dopants form an ordered array, all of them substitutional, with no pairs, clusters or compensating defects. It doesn't show whether so much can be dissolved, or how much of it would be active in a real sample. In particular, one neutral dopant can't form a negative DX centre by taking another's electron.", "formula": "Si32C31O", "nearest_dopants_apart_ang": 8.7, "vectors_ang": [[8.713, 0.0, 0.0], [0.0, 8.713, 0.0], [0.0, 0.0, 8.713]]}, "structure": {"method": "r²SCAN in VASP 6.6.1 (our patched build), on a k-mesh of 3×3×3, through Γ, with our own optimiser. PBEsol first relaxed 6 starts with no symmetry in a cell of 64 atoms: the dopant on its site, with its neighbours moved out or in, with a bond broken in either of two ways, and shaken. r²SCAN then relaxed the lowest few there, each with the symmetry that it nearly had, and the best once more with no symmetry and a bond stretched. A form with less symmetry is taken only if it's lower by about 0.03 eV. In r²SCAN, a dopant whose valence differs from the replaced atom's began with a moment, and unless one is given lost it, or was lower without it. A hybrid's own relaxation, which wasn't run, might trap a carrier that this leaves free. On a k-mesh of 6×6×6, shifted off Γ, the best form's forces were large, so it was relaxed again there. The other forms' energies are from before that, on the first mesh.", "known_error": "The search can miss a lower form for a dopant with two or more spare electrons. ", "site": "C site, beside 4 Si", "point_group": "3m", "keeps_the_site's_symmetry": false, "dopant's_move_ang": 0.19, "bonds_ang": ["Si 1.916", "Si 1.916", "Si 1.916", "Si 2.371"], "the_replaced_atom's_bonds_ang": ["Si 1.887", "Si 1.887", "Si 1.887", "Si 1.887"], "atoms_near_the_dopant_ang": ["O 0.000 0.000 0.000", "Si -1.038 1.038 1.230", "Si -1.038 -1.230 -1.038", "Si 1.230 1.038 -1.038", "Si 1.369 -1.369 1.369", "C 0.099 2.070 -2.070", "C -2.070 -0.099 -2.070", "C -2.070 2.070 0.099", "C 0.114 2.052 2.270", "C 0.114 -2.270 -2.052", "C 2.270 -0.114 -2.052", "C 2.270 2.052 0.114", "C -2.052 -0.114 2.270", "C -2.052 -2.270 0.114", "C 0.099 -2.303 2.303", "C 2.303 -0.099 2.303", "C 2.303 -2.303 0.099", "Si -0.983 0.983 -3.167", "Si -0.983 3.167 -0.983", "Si -3.167 0.983 -0.983", "Si 1.201 3.159 1.201", "Si 1.201 -1.201 -3.159", "Si -3.159 -1.201 1.201", "Si -0.980 -3.381 1.200", "Si -0.980 -1.200 3.381", "Si 1.200 0.980 3.381", "Si 1.200 -3.381 -0.980", "Si 3.381 0.980 1.200", "Si 3.381 -1.200 -0.980"], "other_forms": [{"energy_over_it_eV": 0.04, "site": "C site, beside 4 Si", "point_group": "-43m", "keeps_the_site's_symmetry": true, "dopant's_move_ang": 0.0, "bonds_ang": ["Si 2.015", "Si 2.015", "Si 2.015", "Si 2.015"]}, {"energy_over_it_eV": 0.35, "site": "C site, beside 4 Si", "point_group": "mm2", "keeps_the_site's_symmetry": false, "dopant's_move_ang": 0.63, "bonds_ang": ["Si 1.695", "Si 1.695", "Si 2.371", "Si 2.371"]}], "notes": ["Another site or form lies close, and the other methods might prefer it."]}, "lattice_strain": {"method": "r²SCAN in VASP 6.6.1 (our patched build): the doped cell's stress, less the undoped cell's and corrected for the plane waves' cutoff and the forces left on its atoms, over the host's stiffness. This is the strain that would free the cell, to first order, averaged over the dopant's orientations. It includes the free carriers' own effect. The bands below are at the undoped lattice, and the gap's further change is the undoped host's under this strain, in r²SCAN.", "known_error": "Against measured lattices, for 17 dopants in Si, Ge, diamond, GaAs, GaSb and two oxides, the median error in the strain over the dopants' density was 0.25 Å³, or 9%, with every sign right, which passed our check. In those oxides, Nb's in SrTiO₃ was 1% too large, and Sn's in In₂O₃ 37% too small. It has no layered host.", "mean_linear_strain_percent": -0.019, "linear_strain_over_the_dopants'_density_ang3": -0.12, "gap's_further_change_eV": 0.0}, "bands": {"method": "Each method is a self-consistent run in VASP 6.6.1 (our patched build) on the structure above, with a Gaussian smearing of 0.08 eV and no spin–orbit coupling. Our own script unfolds its orbitals by projecting them on the host's Bloch states. A doped cell's band edge is where most of the weight of the host's edge state has gone, so the dopant's own states may lie in the gap beyond it. Where the dopant splits degenerate states, an edge or valley is the mean of those that fold onto one k-point of the cell. Changes are from the same cell with no dopant, and an edge's own shift is against the mean potential at the cores of the host's atoms beyond the dopant's neighbours. A share on an atom is that of the weight within all the atoms' spheres. Carriers count as free where over half of their orbital (or 35%, if that gives a whole number of them) lies on the host's few states nearest the edge, or nearly all on its nearest dozen, and the edge itself holds some. Two filled orbitals that share one such state evenly count as one. The plane waves reach 430 eV, with the PAW files C_GW, O_GW and Si_GW. The undoped host's Fermi surface for that many carriers comes from fine k-meshes of its primitive cell, in the same method, at 0 K, and gives the rigid bands' values. The unfolded band's shift and slope at 2 pairs of k-points then give the values with the dopant, and those with the same carriers in a uniform background in its place. Those points lie away from the array's Bragg planes, on HSE06's surface for the nearest of 0.5, 1, 2 or 3 carriers in the cell. An ordered array also slows an orbital just by mixing in the host's states that it folds nearby, as a random alloy wouldn't. So the slope is divided by that which the same mixture of up to 14 of the nearest would have in the rigid bands. The Fermi level and the edges keep the array's repulsion between those states, except among nearly level ones, whose mean is taken. The optical mass is ne²/ε₀ωp², with ωp unscreened, so a measured plasma edge lies lower by about √ε∞. It has no enhancement by phonons. None of these functionals has the carriers' dynamical screening, which narrows a real doped crystal's gap, and only the hybrid has part of their exchange. The array folds host states near the conduction edge onto each other, and the dopant's self-consistent potential mixes them. The scattering potential is the root-mean-square matrix element between those that first become nearly level, about 0.00 eV from the edge and 1.44 Å⁻¹ apart, times the cell's volume. Where a second band is nearly level at the same wavevector, the mean includes the element with it too, which may be zero by symmetry. In the Born approximation the rate of scattering between them goes as its square. It isn't a mobility, and says nothing of scattering between other states. It's left out where the dopant mixes them strongly with further levels.", "known_error": "The masses missed our check against measured plasma energies: for 10 pairs of host and dopant, HSE06's median error was 32%, and the meta-GGAs' 19 to 34%. In HSE06, Mo in In₂O₃ got no mass, and counts as a miss. P in Ge was within 1%, Sn in In₂O₃ about 10% too light, C in GaAs 45% too heavy, and Nb in SrTiO₃ 65% too light. Two labs' masses for Al in ZnO themselves differ by a factor of 1.8. The rise of the absorption edge, or of the Fermi level over the valence edge, missed our check: for 10 donors in oxides and GaN, HSE06's was always above the measured one, by a median of 0.24 eV, or 82%, and the meta-GGAs' by 0.23 to 0.29 eV. It had the right order in 39 of the 41 pairs of one lab's samples that differ by over 0.05 eV. The gap's narrowing by carriers missed our check: for Si in β-Ga₂O₃ and Zn in GaAs, HSE06 gave only about 12% of that inferred from measurements, and the meta-GGAs about 5%. In our tests on F in ZnO and Al in Si, a cutoff of 620 eV with finer grids moved the meta-GGAs' change of gap, Fermi level and mass by at most 1%. For Al in 54 atoms of Si, a finer k-mesh moved HSE06's by 3%, 1% and under 1%. The array's shape matters. For 147 dopants in two shapes of cell, scaled to one concentration, r²SCAN's change of gap differed by a median of 0.012 eV (28% of it), and for one in ten by over 0.04 eV, or more than its own size. Between two shapes of cell, for 120 donors and acceptors in r²SCAN, the dopant's effect on the Fermi level differed by a median of 0.006 eV (2% of its depth), and for one in ten by over 0.04 eV (9%). Its effect on the mass differed by under 4% of the mass for nine in ten.", "HSE06, a screened hybrid": {"k_mesh": "2×2×2, shifted off Γ", "spin": "It was run without spin.", "outcome": "Each dopant gives 2 free electrons to the host's conduction band, or 3.0×10²¹ cm⁻³.", "undoped_gap_eV": 2.223, "gap_change_eV": -0.05, "conduction_edge": {"shift_eV": -0.18, "weight_kept_percent": 96, "on_the_dopant_percent": 1.5, "split_between": [{"shift_eV": -0.739, "weight_percent": 29}, {"shift_eV": 0.068, "weight_percent": 66}]}, "valence_edge": {"shift_eV": -0.131, "weight_kept_percent": 96, "on_the_dopant_percent": 0.8}, "free_electrons": {"undoped_in_a_uniform_background": {"gap_change_eV": -0.103, "fermi_level_above_the_conduction_edge_eV": 1.01, "optical_mass_in_electron_masses": 0.393, "unscreened_plasma_energy_eV": 3.26}, "undoped_with_rigid_bands": {"fermi_level_above_the_conduction_edge_eV": 0.983, "optical_mass_in_electron_masses": 0.402, "unscreened_plasma_energy_eV": 3.22, "states_at_the_fermi_level_per_eV_cm3": 5.4e+21}}, "scattering_potential_for_electrons_eV_ang3": 170.0, "notes": ["We couldn't follow the unfolded band at the sampled k-points, where the dopant mixes strongly with it or another band crosses it, so it's given no Fermi level or mass."]}, "r²SCAN, a meta-GGA": {"k_mesh": "6×6×6, shifted off Γ", "spin": "It was run without spin.", "outcome": "Each dopant gives 2 free electrons to the host's conduction band, or 3.0×10²¹ cm⁻³.", "undoped_gap_eV": 1.72, "gap_change_eV": 0.007, "conduction_edge": {"shift_eV": -0.122, "weight_kept_percent": 96, "on_the_dopant_percent": 1.5, "split_between": [{"shift_eV": -0.558, "weight_percent": 30}, {"shift_eV": 0.072, "weight_percent": 66}]}, "valence_edge": {"shift_eV": -0.129, "weight_kept_percent": 95, "on_the_dopant_percent": 0.8}, "free_electrons": {"undoped_in_a_uniform_background": {"gap_change_eV": -0.027, "fermi_level_above_the_conduction_edge_eV": 0.963, "optical_mass_in_electron_masses": 0.411, "unscreened_plasma_energy_eV": 3.18}, "undoped_with_rigid_bands": {"fermi_level_above_the_conduction_edge_eV": 0.96, "optical_mass_in_electron_masses": 0.412, "unscreened_plasma_energy_eV": 3.18, "states_at_the_fermi_level_per_eV_cm3": 5.6e+21}, "rigid_bands'_change_with_spin_orbit_coupling": {"fermi_level's_depth_eV": 0.0, "optical_mass_percent": 0}}, "scattering_potential_for_electrons_eV_ang3": 140.0, "notes": ["We couldn't follow the unfolded band at the sampled k-points, where the dopant mixes strongly with it or another band crosses it, so it's given no Fermi level or mass."]}, "TASK, a meta-GGA made for band gaps": {"k_mesh": "6×6×6, shifted off Γ", "spin": "It was run without spin.", "outcome": "Each dopant gives 2 free electrons to the host's conduction band, or 3.0×10²¹ cm⁻³.", "undoped_gap_eV": 1.99, "gap_change_eV": -0.034, "conduction_edge": {"shift_eV": -0.172, "weight_kept_percent": 96, "on_the_dopant_percent": 1.4, "split_between": [{"shift_eV": -0.649, "weight_percent": 30}, {"shift_eV": 0.043, "weight_percent": 66}]}, "valence_edge": {"shift_eV": -0.138, "weight_kept_percent": 95, "on_the_dopant_percent": 0.8}, "free_electrons": {"undoped_in_a_uniform_background": {"gap_change_eV": -0.087, "fermi_level_above_the_conduction_edge_eV": 1.041, "optical_mass_in_electron_masses": 0.381, "unscreened_plasma_energy_eV": 3.31}, "undoped_with_rigid_bands": {"fermi_level_above_the_conduction_edge_eV": 1.031, "optical_mass_in_electron_masses": 0.385, "unscreened_plasma_energy_eV": 3.29, "states_at_the_fermi_level_per_eV_cm3": 5.2e+21}}, "scattering_potential_for_electrons_eV_ang3": 150.0, "notes": ["We couldn't follow the unfolded band at the sampled k-points, where the dopant mixes strongly with it or another band crosses it, so it's given no Fermi level or mass."]}, "LAK, a meta-GGA made for gaps and bonding": {"k_mesh": "6×6×6, shifted off Γ", "spin": "It was run without spin.", "outcome": "Each dopant gives 2 free electrons to the host's conduction band, or 3.0×10²¹ cm⁻³.", "undoped_gap_eV": 2.134, "gap_change_eV": -0.05, "conduction_edge": {"shift_eV": -0.176, "weight_kept_percent": 96, "on_the_dopant_percent": 1.5, "split_between": [{"shift_eV": -0.679, "weight_percent": 29}, {"shift_eV": 0.047, "weight_percent": 66}]}, "valence_edge": {"shift_eV": -0.126, "weight_kept_percent": 95, "on_the_dopant_percent": 0.9}, "free_electrons": {"undoped_in_a_uniform_background": {"gap_change_eV": -0.103, "fermi_level_above_the_conduction_edge_eV": 0.952, "optical_mass_in_electron_masses": 0.413, "unscreened_plasma_energy_eV": 3.18}, "undoped_with_rigid_bands": {"fermi_level_above_the_conduction_edge_eV": 0.94, "optical_mass_in_electron_masses": 0.418, "unscreened_plasma_energy_eV": 3.16, "states_at_the_fermi_level_per_eV_cm3": 5.6e+21}}, "scattering_potential_for_electrons_eV_ang3": 160.0, "notes": ["We couldn't follow the unfolded band at the sampled k-points, where the dopant mixes strongly with it or another band crosses it, so it's given no Fermi level or mass."]}, "agreement": "The methods agree on the number of free carriers. At the undoped lattice the gap narrows in HSE06, TASK and LAK, and changes by no more than 0.01 eV in r²SCAN."}, "repeat_in_a_second_code": {"method": "This case was drawn to be run in PBEsol in both VASP and Quantum ESPRESSO 7.5 (PseudoDojo's norm-conserving potentials, at 90 Ry), on the same structure and k-points. That tests the programs and potentials, and not the functional or our unfolding, since both take VASP's weights. Nor are these strains predictions, as the atoms aren't at rest in PBEsol.", "linear_strain_over_the_dopants'_density_ang3": {"VASP": -0.12, "Quantum ESPRESSO": -0.09, "difference_percent": 25}}, "run_times": ["PBEsol bands of the doped cell in Quantum ESPRESSO (64 atoms): 259 s on 32 vCPUs (AMD EPYC).", "PBEsol bands of the undoped cell in Quantum ESPRESSO (64 atoms): 226 s on 32 vCPUs (Intel Xeon)."]}